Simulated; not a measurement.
{"formula": "K2Tl2Te2S", "space_group": "C2/m", "property": "electric field gradients and quadrupole couplings", "method": {"name": "r²SCAN+rVV10", "program": "dft", "known_error": "These runs use's own PAW data, which differ from the ground state's."}, "notes": ["The gradients are for atoms at rest. Vzz is the tensor's principal value of largest size. A coupling is the size of eQVzz/h, for the isotope's tabulated quadrupole moment Q (Stone, IAEA, INDC(NDS)-0833, 2021).", "Spin–orbit coupling is left out, which can move the gradients at and beside Tl and Te. In our tests it moved some heavy elements' by next to nothing, and Bi's in Bi₂Se₃ by over half.", "We haven't compared a gradient at Tl with measurement, so the known error doesn't cover it."], "caution": "Some of these results are doubtful; see the notes after them.", "structure": {"cell": {"a": 15.504, "b": 4.567, "c": 8.312, "beta": 121.44}, "sites": [["K", "4i", 0.464, 0, 0.2222], ["Tl", "4i", 0.1921, 0, 0.2754], ["Te", "4i", 0.1594, 0, 0.6256], ["S", "2a", 0, 0, 0]], "relaxed_in": "r²SCAN+rVV10", "starting_structure": "a calculated one from the Alexandria database"}, "values": {"sites": {"K": {"Vzz_1e21_V_per_m2": 2.33, "asymmetry": 0.31, "Vzz_axis": "at 87° to its shortest bond (to S)", "isotope": "39K", "quadrupole_coupling_size_MHz": 3.4, "highest_NQR_line_MHz": 1.73}, "Tl": {"Vzz_1e21_V_per_m2": -19.8, "asymmetry": 0.96}, "Te": {"Vzz_1e21_V_per_m2": -16.7, "asymmetry": 0.11}, "S": {"Vzz_1e21_V_per_m2": 22.1, "asymmetry": 0.05, "isotope": "33S", "quadrupole_coupling_size_MHz": 37.1, "highest_NQR_line_MHz": 18.5}}}, "ground_state": {"method": "r²SCAN+rVV10", "program": "dft", "energy_above_hull_meV_per_atom": 62, "magnetic_order": "none"}, "notes_on_the_results": {"notes": ["At Tl, Te and S, a coarser mesh of k-points may change the gradient by up to a quarter, or by 0.04 × 10²¹ V/m² where it is small.", "Where the asymmetry is near 1, Vzz's sign and axis say little.", "The remaining notes are on the crystal's structure and ground state.", "The ground state's bands, in r²SCAN+rVV10, touch or overlap only slightly, and that functional can close a real gap."]}, "run_times": {"this_property": ["r²SCAN+rVV10 single point with electric field gradients (7 atoms, 1,600 k-points): 48 s on 16 vCPUs (Intel Xeon).", "r²SCAN+rVV10 single point with electric field gradients on a coarser k-mesh as a check (7 atoms, 768 k-points): 1.9 min on 4 vCPUs (Intel Xeon).", "Together these used 20 vCPU-minutes."]}}